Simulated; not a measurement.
{"formula": "Sc6FeRh5", "space_group": "Immm", "property": "relaxed structure and formation energy", "method": {"name": "r²SCAN", "program": "dft", "known_error": "On magnetic metals in our tests, it missed measured formation enthalpies by 0.08 eV per atom and volumes by 2% on average. Its competing phases and elements may have used any of our builds. Put on one zero, their energies agreed within 0.13 meV per atom in nine of ten, but about one magnetic run in fifty ended in another state."}, "notes": ["A learned potential took the relaxation's first steps, and DFT finished it. No distortion of lower symmetry was looked for, except any that an order of spins or orbitals brings, so the crystal may be unstable against one.", "The hull is built from a list of measured and predicted phases of these elements, in the same method. Most of those were relaxed by a learned potential and then loosely by DFT, which in a few left the potential's cell as it was.", "In our tests the cohesive energies of 22 transition metals missed by 0.4 eV per atom on average, and a compound carries its elements' errors in proportion.", "The states at the Fermi level are averaged over about 0.1 eV.", "A label such as Sc1 counts that element's sites, in the structure's order.", "The formation energy is relative to hcp Sc (ferromagnetic in r²SCAN, unlike the real metal; the moments lower that metal by about 40 meV per Sc atom), ferromagnetic bcc Fe and fcc Rh.", "Our list of phases has no other structure of this formula, so none was compared.", "r²SCAN puts the magnetic metals Cr, Fe and Co too low in energy beside many of their compounds, so one that has been made can seem unstable, most of all where that element is among its competing phases. In our tests, the formation energies of CoSb, Co₂P, Zr₂Co, HfCo₂, FeGe, FeSi and Cr₃Si lay about 0.1 to 0.2 eV per atom above measured ones, but those of Pt's alloys with Cr or Fe (CrPt₃, FePt, FePt₃ and Fe₃Pt) lay about as far below.", "r²SCAN can give a metal moments that are too large, or that the real one lacks, and can choose the wrong order."], "structure": {"cell": {"a": 4.516, "b": 6.397, "c": 13.543}, "sites": [["Sc", "4g", 0, 0.2452, 0], ["Sc", "8l", 0, 0.2525, 0.3357], ["Fe", "2b", 0, 0.5, 0.5], ["Rh", "2c", 0.5, 0.5, 0], ["Rh", "4i", 0, 0, 0.1672], ["Rh", "4j", 0.5, 0, 0.3329]], "relaxed_in": "r²SCAN", "before_relaxation": {"source": "a calculated one from the Alexandria database", "space_group": "Immm", "cell": {"a": 4.548, "b": 6.408, "c": 13.611}, "sites": [["Sc", "4g", 0, 0.2443, 0], ["Sc", "8l", 0, 0.2531, 0.3361], ["Fe", "2b", 0, 0.5, 0.5], ["Rh", "2c", 0.5, 0.5, 0], ["Rh", "4i", 0, 0, 0.167], ["Rh", "4j", 0.5, 0, 0.3328]]}}, "values": {"formation_energy_eV_per_atom": -0.871, "energy_above_hull_meV_per_atom": 47, "cohesive_energy_eV_per_atom": 5.54, "band_gap_eV": 0.0, "states_at_fermi_level_per_eV_per_atom": 0.26, "unenhanced_sommerfeld_coefficient_mJ_per_K2_per_mol_of_atoms": 0.61, "density_g_per_cm3": 7.13, "volume_Å3_per_atom": 16.3, "magnetic_order": "antiferromagnetic", "kind_of_order_is_decided_in_this_method": true, "net_moment_μB_per_formula_unit": 0.0, "dimensions_of_bonding": 3, "is_polar": false, "nearest_neighbours_Å": {"Sc–Fe": 2.73, "Sc–Rh": 2.75}, "neighbours": {"Sc1": "2 Fe at 2.75 Å, 6 Rh (2 at 2.75, 2 at 2.78 and 2 at 2.79 Å) and 6 Sc (1 at 3.14, 4 at 3.17 and 1 at 3.26 Å)", "Sc2": "1 Fe at 2.73 Å, 7 Rh at 2.75 to 2.80 Å and 6 Sc (3 at 3.17, 1 at 3.23 and 2 at 3.24 Å)", "Fe": "8 Sc (4 at 2.73 and 4 at 2.75 Å) and 6 Rh at 3.20 Å", "Rh1": "8 Sc (4 at 2.75 and 4 at 2.78 Å), 4 Rh at 3.20 Å and 2 Fe at 3.20 Å", "Rh2": "8 Sc (2 at 2.75, 4 at 2.76 and 2 at 2.80 Å), 4 Rh (2 at 3.18 and 2 at 3.20 Å) and 2 Fe at 3.20 Å", "Rh3": "8 Sc (6 at 2.78 and 2 at 2.79 Å) and 6 Rh (2 at 3.18 and 4 at 3.20 Å)"}, "lowest_mixture_of_other_formulas": [{"formula": "ScRh", "space_group": "Pm-3m", "share_of_atoms": 0.786, "formation_energy_eV_per_atom": -1.075, "structure_is_from": "the Materials Project"}, {"formula": "ScFe2", "space_group": "Fd-3m", "share_of_atoms": 0.125, "formation_energy_eV_per_atom": -0.164, "structure_is_from": "the Materials Project"}, {"formula": "Sc11Rh4", "space_group": "Fm-3m", "share_of_atoms": 0.089, "formation_energy_eV_per_atom": -0.601, "structure_is_by_analogy": true}], "energy_above_that_mixture_meV_per_atom": 47}, "run_times": {"relaxation_and_ground_state": ["The learned potential PET-OMat, first guess at the structure, which DFT may not use (12 atoms): 8 s on 4 vCPUs (AMD EPYC).", "r²SCAN single point, 2 runs (12 atoms): 15 s (48 k-points, spin-polarised) and 21 s (240 k-points, light settings) on 4 vCPUs (AMD EPYC).", "r²SCAN single point, 16 runs (spin-polarised): from 10 s (12 atoms, 240 k-points, light settings) to 1.7 min (24 atoms, 240 k-points) on 16 vCPUs (AMD EPYC), summing to 9.6 min.", "r²SCAN relaxation, 5 runs (spin-polarised): from 19 s (12 atoms, 192 k-points, 4 steps) to 3.0 min (24 atoms, 108 k-points, 9 steps) on 16 vCPUs (AMD EPYC), summing to 6.9 min.", "r²SCAN single point with band energies (24 atoms, 256 k-points, bands at 185 k-points, spin-polarised): 2.6 min on 16 vCPUs (AMD EPYC).", "Together these used 5.2 vCPU-hours."]}}